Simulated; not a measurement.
{"formula": "Sr2MgSb2", "space_group": "Cmc2_1", "property": "Seebeck coefficient against doping and temperature", "of": {"carriers": "electrons"}, "method": {"name": "Boltzmann equation at a constant relaxation time, on HSE06's bands with spin–orbit coupling, as our own script fitted them to its levels and r²SCAN's", "program": "The DFT code and BoltzTraP2 26.3.1", "known_error": "In our only tests with gaps over 1 eV in r²SCAN, on three oxides and TiCoSb, whose gaps reach 2.2 eV, it fell short of all 14 measured coefficients, typically by a third. Our checks add no k-points between the lines that a note describes, so a value can occasionally be off by several times what they show, above all where many bands cross near an edge, as in a supercell."}, "notes": ["Each mass is that of one parabolic band with as many electrons and the same conductivity or Seebeck coefficient.", "The values without an axis are for grains of all orientations side by side.", "While one sign of carrier conducts, the coefficient depends on how the relaxation time changes with energy, and not on its length. The second set of values has scattering in proportion to the density of states, which in doped crystals missed measurements by more, nearly always falling short, and sometimes had the wrong sign.", "Doping only moves the Fermi level in the static crystal's bands, which is crude at 10²¹ per cm³. Phonon drag and polarons are left out, and whether the crystal can be so doped or so heated isn't calculated.", "The remaining notes are on the crystal's structure and ground state.", "Without spin–orbit coupling, a narrow gap in r²SCAN+rVV10 of a compound of Sb, Te, Hg or Tl can be too wide as well as too narrow.", "With spin–orbit coupling a gap in r²SCAN+rVV10 is usually too narrow, so it needn't be nearer the real one than the gap without."], "structure": {"cell": {"a": 4.766, "b": 17.834, "c": 7.938}, "sites": [["Sr", "4a", 0, 0.0293, 0], ["Sr", "4a", 0, 0.2027, 0.3264], ["Mg", "4a", 0, 0.4051, 0.1545], ["Sb", "4a", 0, 0.1713, 0.7423], ["Sb", "4a", 0, 0.4364, 0.7891]], "relaxed_in": "r²SCAN+rVV10", "starting_structure": "a calculated one, made by putting other elements into a structure from the Materials Project or the Crystallography Open Database and relaxing it with the learned potential PET-OMat"}, "values": {"net_doping_per_cm3": [1e+18, 1e+19, 1e+20, 1e+21], "seebeck_coefficient_microvolt_per_K": {"300 K": [-376, -188, -56, null], "600 K": [-466, -272, -106, null], "900 K": [-523, -328, -152, null]}, "seebeck_coefficient_with_scattering_by_density_of_states_microvolt_per_K": {"300 K": [-331, -147, -31, null], "600 K": [-416, -223, -63, null], "900 K": [-465, -269, -92, null]}, "seebeck_coefficient_by_axis_microvolt_per_K": {"a": {"300 K": [-375, -187, -56, null], "600 K": [-466, -271, -106, null], "900 K": [-522, -327, -150, null]}, "b": {"300 K": [-379, -190, -58, null], "600 K": [-469, -274, -108, null], "900 K": [-523, -329, -152, null]}, "c": {"300 K": [-376, -188, -55, null], "600 K": [-466, -271, -106, null], "900 K": [-526, -332, -160, null]}}, "conductivity_over_relaxation_time_1e18_per_ohm_m_s": {"300 K": [0.094, 0.93, 8.4, null], "600 K": [0.089, 0.88, 8.1, null], "900 K": [0.083, 0.82, 7.6, null]}, "conductivity_over_relaxation_time_by_axis_1e18_per_ohm_m_s": {"a": {"300 K": [0.2, 2.0, 18, null], "600 K": [0.19, 1.9, 17, null], "900 K": [0.18, 1.8, 16, null]}, "b": {"300 K": [0.037, 0.37, 3.5, null], "600 K": [0.036, 0.36, 3.4, null], "900 K": [0.034, 0.34, 3.2, null]}, "c": {"300 K": [0.042, 0.41, 3.7, null], "600 K": [0.039, 0.39, 3.6, null], "900 K": [0.037, 0.36, 3.4, null]}}, "undoped_seebeck_coefficient_microvolt_per_K": {"600 K": -342, "900 K": -258}, "undoped_seebeck_coefficient_with_scattering_by_density_of_states_microvolt_per_K": {"600 K": -720, "900 K": -527}, "undoped_seebeck_coefficient_by_axis_microvolt_per_K": {"a": {"600 K": -675, "900 K": -480}, "b": {"600 K": null, "900 K": null}, "c": {"600 K": 141, "900 K": 81}}, "undoped_conductivity_over_relaxation_time_1e18_per_ohm_m_s": {"600 K": 4.8e-05, "900 K": 0.0039}, "undoped_conductivity_over_relaxation_time_by_axis_1e18_per_ohm_m_s": {"a": {"600 K": 8.4e-05, "900 K": 0.007}, "b": {"600 K": 2.8e-05, "900 K": 0.0022}, "c": {"600 K": 3e-05, "900 K": 0.0024}}, "undoped_carriers_of_each_sign_per_cm3": {"600 K": 350000000000000.0, "900 K": 3.1e+16}, "fermi_level_above_the_conduction_band_bottom_eV": {"300 K": [-0.05, 0.02, 0.18, null], "600 K": [-0.15, -0.03, 0.17, null], "900 K": [-0.28, -0.09, 0.14, null]}, "conductivity_mass_in_electron_masses": {"300 K": [0.3, 0.3, 0.34, null], "600 K": [0.32, 0.32, 0.35, null], "900 K": [0.34, 0.34, 0.37, null]}, "seebeck_mass_in_electron_masses": {"300 K": [0.4, 0.4, 0.41, null], "600 K": [0.4, 0.41, 0.42, null], "900 K": [0.42, 0.42, 0.45, null]}, "highest_power_factor_over_relaxation_time_1e10_W_per_m_K2_s": {"300 K": 3.5, "600 K": 12, "900 K": 22}, "doping_at_that_power_factor_per_cm3": {"300 K": 2e+19, "600 K": 7e+20, "900 K": 8e+20}, "seebeck_coefficient_at_that_power_factor_microvolt_per_K": {"300 K": -138, "600 K": -56, "900 K": -75}, "with_a_coefficient_of_at_least_100_microvolt_per_K": {"highest_power_factor_over_relaxation_time_1e10_W_per_m_K2_s": {"600 K": 9.5, "900 K": 19}, "doping_at_that_power_factor_per_cm3": {"600 K": 6e+19, "900 K": 3e+20}, "seebeck_coefficient_at_that_power_factor_microvolt_per_K": {"600 K": -136, "900 K": -100}}, "gap_of_these_bands_eV": 1.17}, "ground_state": {"method": "r²SCAN+rVV10", "program": "dft", "energy_above_hull_meV_per_atom": 0, "magnetic_order": "none"}, "notes_on_the_results": {"notes": ["The bands are r²SCAN's, corrected by a fit to HSE06's own levels at 42 k-points. Near the edges the fit misses a point that is left out of it by about 3 meV, on average.", "The bands have a gap of 1.17 eV, against a gap of 1.03 eV in r²SCAN with spin–orbit coupling.", "Within 0.3 eV of their bottom, the conduction bands have minima at the zone-boundary point k = (0, 1, 0) (one valley). Here k is in the reciprocal axes of the conventional cell. Valleys with a barrier of under 15 meV between them count as one. Where two bands cross, the interpolation can make the crossing look like a valley.", "The sums count the calculated bands' states within 1.2 eV of the band edges, with BoltzTraP2's limit on the Fermi function's argument (fd._FD_XMAX) set to 60. For the second set, our script finds the mean squared velocity at each energy in bins of 0.005 meV, on up to eight randomly shifted k-meshes.", "BoltzTraP2 interpolated the bands from 533 k-points that symmetry leaves distinct, and misses further points near the edges by about 1 meV. The crystal's lattice planes lie up to 8.9 Å apart, so each k-point near a band edge was put on a line of 16 across the zone, at right angles to those planes. As a check, the sums were repeated with lines of half as many, and with a Fourier series that is smoother from one line to the next, each time with other random shifts. That changes the given tables of Seebeck coefficients and conductivities by 2% or less, with a coefficient's size taken as at least 86 μV/K and at most 500. Any that it changes by over 5%, or doesn't give, is null, as is an axis's coefficient wherever its conductivity is. So is any mass or power factor that rests on one, or itself changes by over 10%, or whose best doping isn't settled.", "The undoped values hang on the gap, and the coefficient above all on the assumption that electrons and holes have the same relaxation time. At 600 and 900 K they hold only for a perfect crystal, since a real one's defects can outnumber so few carriers. At 300 K so few carriers cross the gap that they aren't given.", "A Seebeck coefficient is also null where the Fermi level would lie over 0.5 eV beyond the gap, which wasn't calculated.", "The highest power factor is sought among the dopings of 10¹⁷ to 10²¹ per cm³ that give the coefficient the carriers' own sign, and leave the Fermi level within 0.5 eV of the gap. At 600 and 900 K it is still rising at one of those limits. At 600 and 900 K its coefficient is under 100 μV/K in size, so the carriers' own conduction of heat would leave a poor thermoelectric."]}, "run_times": {"this_property": ["r²SCAN single point, 2 runs (10 atoms): 13 s (36 k-points) and 25 s (144 k-points) on 4 vCPUs (AMD EPYC).", "r²SCAN single point with band energies, 3 runs (10 atoms, 36 k-points): from 17 s (bands at 11 k-points) to 43 s (bands at 62 k-points) on 4 vCPUs (AMD EPYC), summing to 80 s.", "r²SCAN+SOC single point with band energies, 6 runs (10 atoms, 36 k-points): from 17 s (bands at 12 k-points) to 54 s (bands at 95 k-points) on 16 vCPUs (AMD EPYC), summing to 3.2 min.", "Gaussian-process model of a hybrid's correction to the bands, 3 runs: 1 to 2 s each on 4 vCPUs (Intel Xeon), summing to 5 s.", "HSE06+SOC single point with band energies, 4 runs (10 atoms, 36 k-points, light settings): from 1.9 min to 2.3 min (both of those: bands at 9 k-points) on 32 vCPUs (AMD EPYC), summing to 8.1 min.", "r²SCAN+SOC single point with band energies, 3 runs (10 atoms, 36 k-points, bands at 110 k-points): 69 s to 1.7 min each on 16 vCPUs (Intel Xeon), summing to 4.5 min.", "BoltzTraP2, band interpolation and Boltzmann transport, 3 runs (10 atoms, 18 bands): from 28 s to 62 s (both of those: 533 irreducible k-points) on 4 vCPUs (AMD EPYC), summing to 2.4 min.", "BoltzTraP2, band interpolation and search for valleys (10 atoms, 18 bands, 209 irreducible k-points): 9 s on 4 vCPUs (AMD EPYC).", "Together these used 6.7 vCPU-hours."]}}